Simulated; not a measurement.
{"formula": "La6Ir3Au2", "space_group": "C2/m", "property": "optical response and colour of a metal", "method": {"name": "r²SCAN", "program": "dft", "known_error": "In our tests on 21 metals, its reflectance near 633 nm missed the measured one by 4 percentage points in the median, but by 19 to 28 in copper, TiN and AuAl₂, and in an earlier test by 38 in VN."}, "notes": ["The spectrum is that of independent particles, without local fields or spin–orbit coupling. The free electrons' damping isn't calculated, but taken as 0.1 eV. The transitions between bands are smeared by 0.1 eV, and their lifetimes, which would smooth peaks and dips, are left out.", "A reflectance is a flat surface's at normal incidence, and the colour is that of its mirror reflection in daylight. They and ε are means over polarisations. The film is free-standing and has that mean ε, and the sunlight is AM1.5G. The sphere is far smaller than the wavelength, and a value for a range is a mean over photon energy. The dip is the lowest clear local minimum from 390 to 750 nm, and its place is only rough.", "r²SCAN misplaces the f levels of La, so the transitions from or to them are unreliable.", "The lowest plasmon is taken as the first energy at which ε₁ rises through zero with an ε₂ under 2, or under 5 if that zero is sharp. The strongest peak of energy loss can lie far higher. Over 8 eV ε₁ often grazes zero, so the plasmon can be many eV wide, and another zero could have counted. Its energy hasn't been tested against measurement."], "structure": {"cell": {"a": 7.347, "b": 12.719, "c": 7.575, "beta": 108.67}, "sites": [["La", "4i", 0.2534, 0, 0.7859], ["La", "8j", 0.2334, 0.1711, 0.2151], ["Ir", "2a", 0, 0, 0], ["Ir", "4g", 0, 0.3349, 0], ["Au", "4h", 0, 0.1667, 0.5]], "relaxed_in": "r²SCAN", "starting_structure": "a calculated one from the Alexandria database"}, "values": {"unscreened_plasma_energy_of_free_electrons_eV": 2.28, "least_unscreened_plasma_energy_over_polarisations_eV": 2.02, "polarisation_of_plasmon_and_onset": "in the direction in which the crystal conducts best", "lowest_plasmon_eV": 11.06, "interband_onset_eV": null, "reflectance_percent": {"450 nm": 34, "550 nm": 38, "633 nm": 57, "650 nm": 58}, "permittivity_at_633_nm": {"ε1": -5.5, "ε2": 12}, "dip_in_reflectance": {"wavelength_nm": 470, "reflectance_percent": 33}, "interband_ε2": {"0.5 eV": 79, "0.75 eV": 37, "1 eV": 36, "1.25 eV": 28, "1.5 eV": 22, "2 eV": 11, "3 eV": 12, "5 eV": 6.8}, "plasmonic_quality_−ε1/ε2_at_633_nm": 0.46, "colour_CIELAB": {"L*": 71, "a*": 14, "b*": 9, "C*": 16}, "sunlight_absorbed_by_an_opaque_piece_percent": 46, "daylight_through_a_10_nm_film_percent": 45, "width_of_hyperbolic_range_eV": 0.0, "absorption_of_a_small_sphere_in_water_um2_per_um3": {"400 to 700 nm": 19, "700 to 1350 nm": 5.8}, "mean_interband_ε2_from_800_to_2500_nm": 36}, "ground_state": {"method": "r²SCAN", "program": "dft", "energy_above_hull_meV_per_atom": 27, "magnetic_order": "none"}, "notes_on_the_results": {"notes": ["The free electrons' plasma energy is 2.28 eV (2.5 perpendicular to the ab plane, 2.3 along b and 2.0 along a). The plasmon is given for light polarised in the direction in which the crystal conducts best. That polarisation's ε₁ first rises through zero at 0.91 eV, but with an ε₂ of 30 that is too damped to count as a plasmon. The lowest zero that is sharp, or has little loss, is the plasmon at 11.06 eV.", "Up to 8 eV, the mean ε₂ of the transitions between bands has a local peak of 16 at 3.4 eV. For light polarised in the direction in which the crystal conducts best, the ε₂ of the transitions between bands is already over 1 at 0.3 eV, the lowest energy that is looked at, so no onset is given. A clear window, in which it stays under 1 just above the plasmon, is looked for only where the plasmon lies under 5 eV.", "At 633 nm, depending on the polarisation, the reflectance runs from 55 to 59%, a contrast of 3 points by the unrounded values.", "Between 0.5 and 5 eV, a small sphere of it in water absorbs with its most prominent peak at 2.19 eV, where its cross-section for each volume is 28 μm² per μm³ and ε is −1.4 + 6.5i for the polarisation that absorbs most. By 5 eV that cross-section has risen further, to 78. The sphere's plasmon needs ε₁ near −3.5 and a small ε₂.", "From 0.83 eV to 1.10 eV, ε₁ is negative for one polarisation and positive for another, and that is the widest of several such stretches. But to count as hyperbolic it has to be larger in size than ε₂ in both, and no such range is 0.05 eV wide. Within that stretch it comes nearest at 1.02 eV, where ε is −3.0 + 35i at 35° from a and 2.9 + 33i at 16° from c."]}, "run_times": {"this_property": ["r²SCAN single point with independent-particle optics (11 atoms, 192 k-points, 257 bands, k·p interpolation between the k-points): 2.0 min on 16 vCPUs (AMD EPYC)."]}}